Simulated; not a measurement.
{"formula": "Nb2AlC", "space_group": "P6_3/mmc", "property": "Raman spectrum", "method": {"name": "harmonic modes at Γ, from force constants by perturbation theory in r²SCAN", "program": "The DFT code, with our own scripts for the modes and their symmetries", "known_error": "In our tests on 8 metals, half of 23 measured Raman lines were met within 2.1%, but three were 13 to 15% off."}, "notes": ["The lines' areas aren't calculated.", "The k-points can move a metal's low modes far: in our tests a denser mesh raised one by half in one metal, and made a large imaginary one real in another."], "caution": "Some of these results are doubtful; see the notes after them.", "structure": {"cell": {"a": 3.104, "c": 13.954}, "sites": [["Nb", "4f", "1/3", "2/3", 0.5894], ["Al", "2c", "1/3", "2/3", 0.25], ["C", "2a", 0, 0, 0]], "relaxed_in": "r²SCAN", "starting_structure": "a calculated one from the Materials Project"}, "values": {"lines_allowed_by_symmetry": 4, "strongest_line_cm-1": null, "strongest_line_percent_of_area": null, "strongest_line_efficiency_1e-9_per_cm_per_sr": null, "total_efficiency_1e-9_per_cm_per_sr": null, "lines": [{"frequency_cm-1": 144, "symmetry": "E2g", "kinetic_energy_and_motion": "Nb 55%, Al 45%"}, {"frequency_cm-1": 176, "symmetry": "E1g", "kinetic_energy_and_motion": "Nb 100%"}, {"frequency_cm-1": 196, "symmetry": "E2g", "kinetic_energy_and_motion": "Al 55%, Nb 45%"}, {"frequency_cm-1": 258, "symmetry": "A1g", "kinetic_energy_and_motion": "Nb 100%"}], "optical_modes_by_where_symmetry_allows_them": {"Raman": "A1g + E1g + 2E2g", "infrared": "2A2u + 2E1u", "neither Raman nor infrared": "2B1g + 2B2u + 2E2u"}}, "ground_state": {"method": "r²SCAN", "program": "dft", "energy_above_hull_meV_per_atom": 1, "magnetic_order": "none"}, "notes_on_the_results": {"notes": ["In r²SCAN the crystal has no gap, so any laser would be in resonance.", "A separate calculation of its harmonic spectrum, by frozen waves, found no imaginary mode at its own wavevectors."]}, "run_times": {"this_property": ["r²SCAN DFPT Γ-point phonons with their ground state (8 atoms, 1,024 k-points): 2.9 min on 16 vCPUs (Intel Xeon)."]}}